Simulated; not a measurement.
{"compound": "Ru(cod)(C7H7F)", "formula": "C15H19FRu", "g_per_mol": 319.4, "ligands_with_charges_guessed_from_their_bond_lengths": {"cod": "C1CC=CCCC=C1, bound by 4 C", "C7H7F": "Cc1ccc(F)cc1, bound by 6 C"}, "crystal": "The start is a measured structure (at 140 K, Renfrew et al., 2009, doi:10.1021/om900345n; COD 4069667). Some of its sites were disordered, and only one of each was kept. As it's used here, it's in P2_1/c and is made of molecules, with 4 C15H19FRu in a primitive cell.", "method": "Plane-wave PAW DFT in VASP 6.6.1, at 520 eV, without spin–orbit coupling. rev-vdW-DF2 relaxed the crystal, with its cell and in its starting symmetry unless a mode at Γ proved clearly unstable, and the free molecule. r²SCAN-D4, r²SCAN+rVV10 and, in all but the dearest crystals, PBE0-D4 are single points on those structures. The compound is taken to stay this crystal and to evaporate whole: melting, other crystal forms, the loss of a ligand and decomposition weren't calculated, so a value doesn't show that it can be sublimed. Each molecule is in a cube that keeps it over 9 Å from its images, with a dipole correction. The crystal's k-mesh is 2×2×2 for its energies, in a primitive cell of 8.3×12.8×12.2 Å, and repeats over at least 10.5 Å for its relaxation. PBE0's exact exchange is cut off at 7 Å in both phases. No larger or smaller molecule was tried in the vapour. Its vibrations weren't calculated, so it has no vapour pressure, and the crystal's stability is untested.", "known_errors": ["In a check against measurements, rev-vdW-DF2 met our marks for enthalpies and temperatures, but missed our mark for changes between like compounds. They're mostly halides, carbonyls, cyclopentadienyls and β-diketonates, with no amide or alkoxide. Some vibrations, single points and gases' shapes were redone after its first scores.", "On 69 measured crystals the enthalpy's mean error was 13% in rev-vdW-DF2, 13% in r²SCAN-D4, 19% in r²SCAN+rVV10 and 11% in PBE0-D4, with biases of +8%, +3%, +17% and +3%. Part of that is the measurements', as two of one compound differ by 13% on average, in the 39 that have several. In rev-vdW-DF2 the change between 92 like pairs was off by 14 kJ/mol (81% of its mean size), with the right sign in 40 of the 53 changes of 10 kJ/mol or more.", "On 29, the kelvins at which a measured pressure is reached were off by 8%, 12%, 8% and 12%, in that order of methods, and the pressures by a mean 1.0, 1.6, 1.0 and 1.7 powers of ten. For the 16 metal-organics, hypothetical packings included, log10 of the calculated pressure over the measured one averaged +1.2, +1.9, +0.1 and +2.4, and 9 M(acac)3's entropies of sublimation were 12 to 20% too high, which r²SCAN+rVV10's high enthalpies offset.", "Hypothetical packings were off by 24% in 25 enthalpies and 15% in 6 temperatures, in rev-vdW-DF2. The worst temperature, ZrBr4's, was off by -44%.", "A second DFT program, our DFT code, repeated 44 early crystals' static energies on the same structures. It differed by a mean 1.5% in r²SCAN+rVV10, but was always lower in rev-vdW-DF2: by 4 to 7% for compounds with carbon, and by up to 18% for halides.", "In small crystals, 680 eV (six tested) or finer grids (five) moved the static energies by 0.6% at most. Another 3 Å on the least vacuum and the mesh's least repeat (eleven) moved them by up to 0.3%, or 2% in SbI3. A larger cell for the vibrations moved six crystals' entropies by up to 1.6%, and their lowest optical modes by up to 7%, but in 39 whose first cell had forces of over 0.04 eV/Å it moved the entropy by up to 6%, and in 17 of those a low mode by 10 to 58%. ", "For a random 30 early molecules of over 35 atoms, a longer search of the gas's shapes, from another seed, gained at most 0.6 kJ/mol (0.3% of the static energy). "], "spin": {"net_unpaired_electrons": "0", "about": "No other spin of the crystal's own molecule was calculated."}, "sublimation": [{"change": "Ru(cod)(C7H7F), crystal → Ru(cod)(C7H7F), gas", "static_energy_kJ_per_mol": {"rev-vdW-DF2": 111.0, "r²SCAN-D4": 101.7, "r²SCAN+rVV10": 120.3, "PBE0-D4": 95.8, "range": "24.5 kJ/mol, 23% of their mean size"}, "enthalpy_at_298_K_kJ_per_mol_guessed_as_2RT_less": {"rev-vdW-DF2": 106.1, "r²SCAN-D4": 96.8, "r²SCAN+rVV10": 115.3, "PBE0-D4": 90.8, "range": "24.5 kJ/mol, 24% of their mean size"}}], "parts_of_the_first_static_energy_kJ_per_mol": {"parting_the_rigid_molecules_in_rev-vdW-DF2": 112.7, "their_relaxing_in_the_gas_in_rev-vdW-DF2": -1.7, "the_D4_term_of_r²SCAN-D4": 65.6, "the_D4_term_of_PBE0-D4": 105.6}, "in_rev-vdW-DF2": {"mean_bonds_Å": {"measured": {"Ru–C": 2.202}, "relaxed_crystal": {"Ru–C": 2.207}, "gas": {"Ru–C": 2.206}}, "crystal": {"density_g_per_cm3": 1.751, "short_contacts_between_molecules_Å": {"C···H": 2.6, "H···H": 2.2, "C···C": 3.49}, "space_group": "P2_1/c", "hall_symbol": "-P 2ybc", "cell_Å_and_degrees": [12.752, 8.295, 12.188, 90.0, 109.948, 90.0], "fractional_sites": "Ru 0.2504 0.8215 0.6079; F 0.3990 0.5484 0.5274; C 0.0307 0.6629 0.6811; C 0.3827 0.0754 0.5255; C 0.3318 0.1388 0.7498; C 0.2643 0.1463 0.4850; C 0.2034 0.1444 0.7069; C 0.3994 0.9481 0.6196; C 0.3742 0.9758 0.7241; C 0.1799 0.0279 0.5028; C 0.1506 0.0292 0.6064; C 0.3306 0.5920 0.6848; C 0.2065 0.6149 0.4792; C 0.2379 0.6169 0.7244; C 0.1160 0.6478 0.5208; C 0.3108 0.5812 0.5635; C 0.1293 0.6390 0.6420; H 0.9993 0.5450 0.6986; H 0.0533 0.7328 0.7627; H 0.9619 0.7246 0.6141; H 0.4466 0.1725 0.5544; H 0.3972 0.0174 0.4504; H 0.3656 0.1610 0.8446; H 0.3652 0.2364 0.7093; H 0.2389 0.1776 0.3919; H 0.2620 0.2604 0.5309; H 0.1724 0.2696 0.6831; H 0.1750 0.1094 0.7795; H 0.4666 0.8617 0.6254; H 0.4234 0.9081 0.8022; H 0.1142 0.9894 0.4221; H 0.0646 0.9940 0.5963; H 0.4153 0.5751 0.7461; H 0.1959 0.6099 0.3864; H 0.2512 0.6168 0.8180; H 0.0335 0.6769 0.4581"}, "gas": {"Ru(cod)(C7H7F)": {"search": "The learned potential OrbMol-v2 relaxed 16 shaken starts, with any groups turned, and no other isomer tried. DFT relaxed the shape that it has in the crystal's start, and the potential's lowest. They ended within 0.3 kJ/mol. One ring was then turned halfway to its next atom and it was relaxed again, which gained under 0.3 kJ/mol, if anything.", "ligand_atoms_at_bonding_distance": "Ru has 10 C", "dipole_D": 2.65, "structure_Å": "Ru 0.078 -0.042 0.005; F 2.259 1.417 -2.018; C 1.350 -2.743 1.773; C -2.043 1.731 -1.324; C -2.217 1.178 1.731; C -2.785 0.394 -1.163; C -2.369 -0.348 1.830; C -0.855 1.838 -0.384; C -0.920 1.564 1.022; C -1.843 -0.713 -0.696; C -1.677 -1.063 0.682; C 2.131 0.714 0.261; C 1.508 -0.808 -1.579; C 1.948 -0.337 1.221; C 1.244 -1.816 -0.594; C 1.990 0.425 -1.117; C 1.545 -1.623 0.791; H 2.260 -3.362 1.834; H 1.133 -2.357 2.780; H 0.522 -3.401 1.470; H -2.731 2.592 -1.194; H -1.656 1.803 -2.355; H -2.225 1.618 2.742; H -3.077 1.625 1.205; H -3.239 0.103 -2.125; H -3.625 0.493 -0.455; H -3.437 -0.644 1.895; H -1.900 -0.694 2.767; H -0.109 2.579 -0.704; H -0.205 2.111 1.651; H -1.706 -1.529 -1.417; H -1.455 -2.120 0.893; H 2.426 1.719 0.571; H 1.373 -0.990 -2.646; H 2.130 -0.141 2.280; H 0.838 -2.778 -0.918"}}}, "run_times": ["r²SCAN single point on a molecule, to choose its spin, in VASP (36 atoms): 63 s on 16 vCPUs (AMD EPYC).", "rev-vdW-DF2 relaxation of a crystal and its cell in VASP (144 atoms): 1,037 s on 16 vCPUs (AMD EPYC).", "single points on a crystal, up to r²SCAN+rVV10, in VASP (144 atoms): 925 s on 16 vCPUs (AMD EPYC).", "single points on a crystal, up to PBE0, in VASP (144 atoms): 3,940 s on 32 vCPUs (Intel Xeon).", "rev-vdW-DF2 single point on a molecule in its crystal's shape, in VASP (36 atoms): 105 s on 16 vCPUs (AMD EPYC).", "a search of a molecule's shapes, with the learned potential OrbMol-v2 (36 atoms): 55 s on 8 vCPUs (Intel Xeon).", "rev-vdW-DF2 relaxation of a molecule in VASP, 3 runs (36 atoms): 772 to 1,538 s each on 16 vCPUs (AMD EPYC, Intel Xeon).", "single points on a molecule, up to r²SCAN+rVV10, in VASP (36 atoms): 261 s on 16 vCPUs (AMD EPYC).", "single points on a molecule, up to PBE0, in VASP (36 atoms): 162 s on 16 vCPUs (AMD EPYC)."]}